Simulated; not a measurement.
{"formula": "BaLa2TiO5", "space_group": "Immm", "property": "magnetic moments under pressure", "method": {"name": "r²SCAN+U (U = 1.4 eV on Ti), from cells of slightly less and more volume with the shape and atoms relaxed, at 0 K", "program": "dft", "known_error": "In our tests of r²SCAN on three strongly magnetic metals, the net moment's fall with pressure was within 12% of the measured one in two of them, but three times too small in YFe₂, and in 29 crystals whose d ln m/d ln V was 1 or more, another meta-GGA found no magnetic order in half, and typically differed by a factor of two in the rest."}, "notes": ["The remaining notes are on the crystal's structure and ground state.", "r²SCAN+U can choose the wrong magnetic order, or give one to a crystal that really has none.", "A U can give moments to a compound with one d electron that really has none, as it does the metal SrVO₃, and VO₂, whose ions really pair."], "caution": "The crystal's structure or ground state is in some doubt; see the notes after the results.", "values": {"log_moment_slope_with_log_volume": 0.99, "hydrostatic_bulk_modulus_GPa": 126}, "structure": {"cell": {"a": 4.016, "b": 6.085, "c": 11.538}, "sites": [["Ba", "2a", 0, 0, 0], ["La", "4j", 0.5, 0, 0.2878], ["Ti", "2c", 0.5, 0.5, 0], ["O", "2d", 0.5, 0, 0.5], ["O", "8l", 0, 0.2321, 0.3679]], "relaxed_in": "r²SCAN+U (U = 1.4 eV on Ti)", "starting_structure": "a calculated one from the Open Quantum Materials Database"}, "ground_state": {"method": "r²SCAN+U", "program": "dft", "energy_above_hull_meV_per_atom": 42, "magnetic_order": "antiferromagnetic"}, "notes_on_the_results": {"notes": ["With 2% less and more volume (steps of 0.02 in ln V), and the shape and atoms relaxed, in the same magnetic order, the pressure changes by +2.62 and −2.41 GPa, which is a bulk modulus of 126 GPa. Each 1% of volume changes a by 0.37%, b by 0.43% and c by 0.21%.", "The integral of the spin density's size, which is 0.18 μB per atom, changes by −2.14% when squeezed and by +1.81% when stretched, so d ln m/d ln V is 0.99.", "The remaining notes are on the crystal's structure and ground state.", "The lowest calculated mixture of competing phases rests on the fitted energy of Ti, with which that metal's compounds are usually off by 0.1 eV for each of its atoms, and seldom by over 0.3. Alloys and other metal-rich compounds of Ti are left out in r²SCAN+U, and one of them might lower the mixture.", "The crystal comes out as a metal with its U, which suits insulators: a U favours moments, and an order of charges or orbitals that would open a gap can be missed."]}, "run_times": {"this_property": ["r²SCAN+U relaxation in a fixed cell, 7 runs (18 atoms, 288 k-points, spin-polarised): from 23 s (2 steps) to 1.7 min (4 steps) on 16 vCPUs, summing to 7.9 min."]}}